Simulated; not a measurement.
{"formula": "V2Mo8Al", "space_group": "C2/m", "property": "plasma frequency and Fermi velocity", "method": {"name": "r²SCAN", "program": "The DFT code and BoltzTraP2 26.3.1", "known_error": "In our tests on 28 metals, its plasma frequencies missed the measured ones by 13% in the median and were mostly too high, most of all in the magnets Fe and FeSn, at 1.7 and 2.6 times the measured."}, "notes": ["BoltzTraP2 interpolated the bands from 7454 irreducible k-points. The sums over the Fermi surface are at 300 K, without spin–orbit coupling. The plasma frequency is Drude's, unscreened. All electrons are taken to have one mean free path λ, which isn't calculated. Correlations that make electrons heavier are left out."], "values": {"plasma_frequency_eV": 3.24, "rms_fermi_velocity_1e5_m_per_s": 2.96, "resistivity_times_mean_free_path_1e-16_ohm_m2": 15.3, "lowest_plasma_frequency_eV": 3.04, "highest_plasma_frequency_eV": 3.48, "resistivity_times_mean_free_path_along_best_axis_1e-16_ohm_m2": 13.2, "resistivity_times_mean_free_path_along_worst_axis_1e-16_ohm_m2": 17.0}, "structure": {"cell": {"a": 12.917, "b": 4.376, "c": 6.787, "beta": 120.28}, "sites": [["V", "4i", 0.2694, 0, 0.362], ["Mo", "4i", 0.0924, 0, 0.4631], ["Mo", "4i", 0.1843, 0, 0.9094], ["Mo", "4i", 0.3588, 0, 0.8072], ["Mo", "4i", 0.4578, 0, 0.2674], ["Al", "2a", 0, 0, 0]], "relaxed_in": "r²SCAN", "starting_structure": "a calculated one from the Alexandria database"}, "ground_state": {"method": "r²SCAN", "program": "dft", "energy_above_hull_meV_per_atom": 67, "magnetic_order": "none"}, "notes_on_the_results": {"notes": ["The plasma frequency is 3.48 eV along b, 3.19 at 9° from c and 3.04 at 9° from the normal to the bc plane, with a root mean square of 3.24. On their own k-mesh, these sums have 0.69 states per eV and atom at the Fermi level.", "The resistivity times λ is 13.2 × 10⁻¹⁶ Ω m² along b, 16.3 at 3° from [10−1] and 17.0 at 22° from the normal to the ab plane, with a harmonic mean of 15.3."]}, "run_times": {"this_property": ["r²SCAN single point with band energies, 16 runs (11 atoms, 270 k-points): from 10 s (bands at 144 k-points) to 45 s (bands at 1,242 k-points) on 16 vCPUs (AMD EPYC), summing to 7.0 min.", "BoltzTraP2, band interpolation and Boltzmann transport, 4 runs (11 atoms, 6 bands): from 4 s (144 irreducible k-points) to 40 s (2,659 irreducible k-points) on 4 vCPUs (AMD EPYC), summing to 55 s.", "BoltzTraP2, band interpolation and Boltzmann transport (11 atoms, 6 bands, 7,454 irreducible k-points): 3.4 min on 32 vCPUs (AMD EPYC).", "Together these used 3.7 vCPU-hours."]}}